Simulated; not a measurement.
{"formula": "Tl3YAs2O6", "space_group": "P-3m1", "property": "relaxed structure and formation energy", "method": {"name": "r²SCAN", "program": "our DFT code", "known_error": "On oxides and halides in our tests, it missed measured formation enthalpies by 0.07 eV per atom and volumes by 1% on average. Its competing phases and elements may have used any of our builds. Put on one zero, their energies agreed within 0.13 meV per atom in nine of ten, but about one magnetic run in fifty ended in another state."}, "notes": ["A learned potential took the relaxation's first steps, and DFT finished it. No distortion of lower symmetry was looked for, except any that an order of spins or orbitals brings, so the crystal may be unstable against one.", "The values with spin–orbit coupling rest on a further run, with no atom moved. All the others leave it out. In our tests on six compounds, our DFT code and VASP differed by 0.01 eV per atom on average in the coupling's effect on the formation energy.", "The hull is built from a list of measured and predicted phases of these elements, in the same method. Most of those were relaxed by a learned potential and then loosely by DFT, which in a few left the potential's cell as it was.", "In our tests the cohesive energies of 22 transition metals missed by 0.4 eV per atom on average, and a compound carries its elements' errors in proportion.", "Without spin–orbit coupling, which lowers free atoms of Tl, Pb, Bi and Po, the cohesive energy is too high.", "A label such as Tl1 counts that element's sites, in the structure's order.", "Our list of phases has no other structure of this formula, so none was compared.", "The gap in r²SCAN is typically 20 to 30% too narrow, by our tests.", "With spin–orbit coupling a gap in r²SCAN is usually too narrow, so it needn't be nearer the real one than the gap without."], "structure": {"cell": {"a": 5.931, "c": 7.263}, "sites": [["Tl", "1a", 0, 0, 0], ["Tl", "2d", "1/3", "2/3", 0.3212], ["Y", "1b", 0, 0, 0.5], ["As", "2d", "1/3", "2/3", 0.789], ["O", "6i", 0.1808, 0.8192, 0.6769]], "relaxed_in": "r²SCAN", "before_relaxation": {"source": "a calculated one from the Alexandria database", "space_group": "P-3m1", "cell": {"a": 6.02, "c": 7.359}, "sites": [["Tl", "1a", 0, 0, 0], ["Tl", "2d", "1/3", "2/3", 0.3212], ["Y", "1b", 0, 0, 0.5], ["As", "2d", "1/3", "2/3", 0.7888], ["O", "6i", 0.1796, 0.8204, 0.6775]]}}, "values": {"formation_energy_eV_per_atom": -1.698, "energy_above_hull_meV_per_atom": 13, "cohesive_energy_eV_per_atom": 4.46, "band_gap_eV": 2.95, "gap_is_direct": false, "least_direct_gap_eV": 2.97, "density_g_per_cm3": 7.11, "volume_Å3_per_atom": 18.44, "magnetic_order": "none", "formation_energy_with_spin_orbit_eV_per_atom": -1.655, "band_gap_with_spin_orbit_eV": 2.63, "least_direct_gap_with_spin_orbit_eV": 2.76, "dimensions_of_bonding": 3, "is_polar": false, "nearest_neighbours_Å": {"As–O": 1.77, "Y–O": 2.26, "Tl–O": 2.97}, "neighbours": {"Tl1": "6 O at 2.99 Å", "Tl2": "9 O (6 at 2.97 and 3 at 3.02 Å)", "Y": "6 O at 2.26 Å [YO₆ octahedron]", "As": "3 O at 1.77 Å [AsO₃ trigonal pyramid]", "O": "1 As at 1.77 Å, 1 Y at 2.26 Å and 4 Tl (2 at 2.97, 1 at 2.99 and 1 at 3.02 Å)"}, "shortest_distances_of_other_pairs_Å": {"Tl–Y": 3.63}, "lowest_mixture_of_other_formulas": [{"formula": "YAsO4", "space_group": "I4_1/amd", "share_of_atoms": 0.5, "formation_energy_eV_per_atom": -2.621, "structure_is_from": "the Materials Project"}, {"formula": "Tl3AsO4", "space_group": "P6_3", "share_of_atoms": 0.333, "formation_energy_eV_per_atom": -1.187, "structure_is_from": "the Materials Project"}, {"formula": "Tl2As", "space_group": "C2/m", "share_of_atoms": 0.125, "formation_energy_eV_per_atom": -0.037, "structure_is_by_analogy": true}, {"formula": "Tl", "share_of_atoms": 0.042}], "energy_above_that_mixture_meV_per_atom": 13}, "notes_on_the_results": {"notes": ["Through its 6 O, Tl1 shares faces with 2 Y, edges with 6 Tl, and corners with 6 Tl (Tl–O–Tl 173°) and 6 As. Through its 9 O, Tl2 shares faces with 3 Tl, 3 Y and 1 As, edges with 3 Tl and 3 As, and corners with 9 Tl. Through its 6 O, Y shares faces with 8 Tl, and corners with 6 As. Through its 3 O, As shares a face with 1 Tl, edges with 3 Tl, and corners with 3 Tl and 3 Y.", "The formation energy is relative to hcp Tl, hcp Y (ferromagnetic in r²SCAN, unlike the real metal; the moments lower that metal by about 40 meV per Y atom), black As (not its usual form) and O₂ molecules.", "No moments survive from a start with parallel spins.", "The band gap is indirect, from M to L. The least direct gap lies at M."]}, "run_times": {"relaxation_and_ground_state": ["The learned potential PET-MAD, first guess at the structure, which DFT may not use (12 atoms): 10 s on 4 vCPUs (Intel Xeon).", "Our DFT code, r²SCAN single point, 3 runs (12 atoms): from 11 s (36 k-points) to 21 s (4×4×4 k-mesh, spin-polarised) on 4 vCPUs (Intel Xeon), summing to 45 s.", "Our DFT code, r²SCAN relaxation (12 atoms, 4×4×4 k-mesh, 5 steps): 11 s on 4 vCPUs (Intel Xeon).", "Our DFT code, r²SCAN single point with band energies, 2 runs (12 atoms, 4×4×4 k-mesh): 8 s (bands at 12 k-points) and 9 s (bands at 38 k-points) on 4 vCPUs (Intel Xeon).", "Our DFT code, r²SCAN+SOC single point with band energies, 2 runs (12 atoms, 36 k-points): 5 s (with a search for the band edges over many further k-points) and 9 s (bands at 8 k-points) on 16 vCPUs.", "Together these used 9.3 vCPU-minutes."]}}